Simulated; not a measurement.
{"formula": "Si(NH3)2F4·2NH3", "space_group": "Cmce", "property": "spin–orbit splittings at the band edges", "method": {"name": "r²SCAN with spin–orbit coupling", "program": "dft", "known_error": "In our tests on 11 semiconductors with no atom heavier than tellurium, r²SCAN's split-off energies were typically 5% under the measured ones (in Carrier and Wei, arXiv:cond-mat/0403409), while its gaps are usually too narrow, and its spin splittings have had only one test against measurement (Sakano et al., arXiv:1205.3005)."}, "notes": ["The bands, and so the gap, were made self-consistent with spin–orbit coupling, with no atom moved.", "The crystal has an inversion, which with time reversal keeps every level twofold, so no band's spins are split.", "The remaining notes are on the crystal's structure and ground state.", "In a crystal of molecules, the gap in r²SCAN+rVV10 was typically 35 to 45% narrower than by G₀W₀ in our tests."], "structure": {"cell": {"a": 6.957, "b": 8.023, "c": 12.805}, "sites": [["Si", "4a", 0, 0, 0], ["N", "8f", 0, 0.1062, 0.3049], ["N", "8f", 0, 0.1885, 0.0876], ["H", "8f", 0, 0.1536, 0.167], ["H", "8f", 0, 0.2168, 0.3435], ["H", "16g", 0.1171, 0.0423, 0.3304], ["H", "16g", 0.1177, 0.2379, 0.5757], ["F", "16g", 0.172, 0.087, 0.9238]], "relaxed_in": "r²SCAN+rVV10", "starting_structure": "a calculated one from the Materials Project"}, "values": {"r²SCAN_gap_without_the_coupling_eV": 5.76, "r²SCAN_gap_with_the_coupling_eV": 5.76, "valence_top_at": "Γ", "conduction_bottom_at": "Γ", "valence_spin_splitting_meV": 0, "valence_spin_splitting_coefficient_α_eV_Å": 0, "conduction_spin_splitting_meV": 0, "conduction_spin_splitting_coefficient_α_eV_Å": 0}, "ground_state": {"method": "r²SCAN+rVV10", "program": "dft", "energy_above_hull_meV_per_atom": 0, "magnetic_order": "none"}, "notes_on_the_results": {"notes": ["Without the coupling, neither edge is a threefold level that lies clear of the other bands, so no split-off energy is given."]}, "run_times": {"this_property": ["r²SCAN single point (42 atoms, 30 k-points): 12 s on 4 vCPUs (Intel Xeon).", "r²SCAN single point (42 atoms, 147 k-points): 4 s on 16 vCPUs (AMD EPYC).", "r²SCAN single point with band energies, 2 runs (42 atoms, 30 k-points): 7 s (bands at 18 k-points) and 9 s (bands at 38 k-points) on 16 vCPUs (Intel Xeon).", "r²SCAN+SOC single point with band energies (42 atoms, 30 k-points, with a search for the band edges over many further k-points): 30 s on 16 vCPUs (Intel Xeon).", "Together these used 14 vCPU-minutes."]}}